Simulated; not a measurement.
{"fragment": "SiH2Cl", "formula": "SiH2Cl", "face": "C54-TiSi₂(131)", "about": "Part of a network of reactions for the thermal atomic layer deposition of TiSi2 on itself. The slab was cut from the crystal at rev-vdW-DF2's lattice (a = 4.805, b = 8.267, c = 8.541 Å), and is 7.5 Å thick, with its lowest 50% of atoms held and Si and Ti outermost. In rev-vdW-DF2 its surface energy is 10% above that of the lowest face that was tried, (111), at chemical potentials midway between those of the film's equilibria with its two neighbouring solids. In rev-vdW-DF2's tests of this slab with Cl, CO and an adatom, a finer k-mesh than the energies' moved an energy of adsorption by up to 0.01 eV (0.8%), a wider cell (where the site was the same) by 0.008 eV (0.5%), and more held layers by 0.01 eV (0.7%), where the percentages are of those energies' mean size. By rev-vdW-DF2's static energies this ending would take up more Si even at the film's Si-poor limit, so a lone fragment here binds to a face that would probably be partly covered. The film is taken to be this form of the crystal, though it may grow in another, or be amorphous.", "method": "Plane-wave PAW DFT. rev-vdW-DF2 made the structures and vibrations, from starts that learned potentials proposed, and r²SCAN+rVV10, optB88-vdW and RPBE are single points on those structures. optB88-vdW is close kin to rev-vdW-DF2, so their agreement shows little, and RPBE has no dispersion, so it binds large fragments too weakly. A star marks what is adsorbed. Each fragment is alone in its cell on a clean face, where a film that grows is crowded and rough. Energies are electronic, with no zero-point energy unless they say so. The slab is Ti24Si48, with its lowest 36 atoms held, in a cell of 1.11 nm² by 25 Å, with a dipole correction. Its k-mesh is 2×2 shifted for structures and 3×3 shifted for energies, which are extrapolated from a Gaussian smearing of 0.2 eV. Each energy had a search for lower electronic states. rev-vdW-DF2's also tested for a magnet, and the other methods have spin only where it found one. Free molecules and solids were relaxed in rev-vdW-DF2 too, in cells and meshes of their own, and each method has one cutoff for them and the slab. Atoms count as bonded within 1.22 times the sum of their covalent radii plus 0.1 Å, and hollows of different stacking aren't told apart. Wavenumbers are with the slab held still, so by the reduced mass the stretch of a bond to one of its atoms is too low, by up to about half where that atom is much the lighter.", "search": "The learned potential PET-MAD relaxed 40 starts, which were made by docking it at random sites. It then tried 16 changes to the lowest. Another learned potential relaxed 96 more starts. DFT relaxed 4 of the proposed structures.", "known_errors": ["Against 9 binding energies of H, O and small molecules on Ru, Rh and Ir, derived from measurements, the mean absolute error was 0.33 eV (29% of the mean size) in rev-vdW-DF2, 0.49 (43%) in r²SCAN+rVV10, 0.33 (29%) in optB88-vdW and 0.29 (25%) in RPBE. In rev-vdW-DF2, all of them were too strong. RPBE's error is mostly that of NH₃ and two alkanes, which it binds too weakly or not at all. In rev-vdW-DF2, 7 differences between them of over 0.2 eV (0.61 on average) were 25% off, and 100% had the right sign. So rev-vdW-DF2 missed our pass mark (0.2 eV and 25%, with differences under 50% off and 85% right in sign). Trends between faces are barely tested. No measured case had a halogen, a precursor or a large ligand, or was on Mo or a compound.", "A random 75 early fragments were searched again, about three times as hard and from another seed. In rev-vdW-DF2 that found a state over 0.1 eV lower (3% of a mean formation energy) in 6 of them, by at most 0.8 eV. The larger ones among them had had about 50 to 65 starts on PET-MAD, where later ones have 112."], "first_starts_that_became_something_else_on_PET-MAD": {"SiH2* + Cl*": 14, "SiHCl* + H*": 2}, "formation_energy_eV": {"reaction": "SiH4(g) + HCl(g) → SiH2Cl* + 1.5 H2(g)", "rev-vdW-DF2": -2.37, "r²SCAN+rVV10": -2.53, "optB88-vdW": -2.28, "RPBE": -1.66, "range": "0.87 eV, 39% of their mean size (0.25 eV without RPBE)", "signs": "agree"}, "in_rev-vdW-DF2": {"bonded": "Si to 3 Si and 2 Ti; H to 1 Ti (×2)", "bonds_to_the_slab_Å": {"Si1–Si(s)": [2.48, 2.5, 2.6], "Si1–Ti(s)": [2.72, 2.77], "H2–Ti(s)": [1.92], "H3–Ti(s)": [1.98]}, "own_bonds_Å": {"Si1–H2": 1.65, "Si1–H3": 1.64, "Si1–Cl4": 2.12}, "bader_charge_e": -0.49, "bader_charges_e": {"Si1": 1.49, "H2": -0.61, "H3": -0.63, "Cl4": -0.74}, "work_function_eV": {"clean": 4.38, "with_it": 4.94}, "d_band_centre_of_the_bonded_atoms_when_clean_eV": 0.95, "largest_move_of_a_slab_atom_Å": 0.24, "wavenumbers_cm-1": "67 81 160 231 257 467 600 629 1087 1248 1312 1385", "poses_and_their_eV_above_it_on_the_structures_mesh": [["Si to 1 Si and 2 Ti; H to 1 Ti; Cl to 1 Ti", -0.01], ["Si to 3 Si and 2 Ti; H to 1 Ti (×2)", 0.0], ["Si to 1 Si and 1 Ti; H to 1 Ti; Cl to 1 Ti", 0.19], ["Si to 2 Si and 2 Ti; H to 1 Ti; Cl to 1 Ti", 0.3]], "structure_Å": "Si1 0.00 0.00 1.21; H2 -0.30 -1.56 1.64; H3 1.57 0.10 1.67; Cl4 -0.80 0.72 3.03; Si(s) 0.99 -1.09 -0.82; Si(s) -1.90 0.18 -0.56; Si(s) -0.15 2.10 -0.10; Ti(s) 2.35 0.89 0.04; Ti(s) -1.12 -2.18 0.02"}, "run_times": ["a search for a fragment's poses with the learned potential PET-MAD (76 atoms): 226 s on 16 vCPUs (AMD EPYC).", "relaxations with a learned potential, and not DFT (76 atoms): 7 s on one shared H100.", "rev-vdW-DF2 relaxation of a slab, 5 runs (72 to 76 atoms): 31 to 94 s each on 16 vCPUs (AMD EPYC, Intel Xeon).", "rev-vdW-DF2 single point on a slab, with a search for lower electronic states, 4 runs (72 to 76 atoms): 14 to 1,300 s each on 16 vCPUs (AMD EPYC, Intel Xeon).", "r²SCAN+rVV10 single point on a slab, with a search for lower electronic states, 2 runs (72 to 76 atoms): 104 to 167 s each on 16 vCPUs (AMD EPYC).", "optB88-vdW single point on a slab, with a search for lower electronic states, 2 runs (72 to 76 atoms): 31 to 39 s each on 16 vCPUs (AMD EPYC, Intel Xeon).", "RPBE single point on a slab, with a search for lower electronic states, 2 runs (72 to 76 atoms): 22 to 40 s each on 16 vCPUs (AMD EPYC, Intel Xeon).", "rev-vdW-DF2 force constants of an adsorbate by finite differences in the DFT code (76 atoms): 350 s on 16 vCPUs (Intel Xeon)."]}